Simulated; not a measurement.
{"formula": "SrPtSbO6", "space_group": "P312", "property": "Bader charges", "method": {"name": "r²SCAN, with Bader's analysis of the density", "program": "our DFT code", "known_error": "In our tests on over 100 crystals, our DFT code's and VASP's mean charges of an element differed by 0.01 e in the median, and by about 0.3 e at most, in perchlorates, where our DFT code's match a calculation with all the electrons."}, "notes": ["A Bader charge is not an oxidation state: in a salt it's usually smaller, and in an alloy it also counts how the atoms share the space.", "Our own script averages the atoms' charges, and gives any maximum of the density on a bond between two like atoms of a non-metal or metalloid to those atoms.", "Electrons between the atoms, as in an electride, count as an atom's unless the density has a maximum there.", "The values leave out spin–orbit coupling.", "The remaining notes are on the crystal's structure and ground state.", "Without a U, r²SCAN can turn an insulating oxide or halide with moments into a metal.", "r²SCAN can give a metal moments that are too large, or that the real one lacks, and can choose the wrong order."], "caution": "The crystal's structure or ground state is in some doubt; see the notes after the results.", "values": {"mean_charges_e": {"Sr": 1.71, "Pt": 1.81, "Sb": 3.0, "O": -1.09}, "mean_basin_volumes_Å3": {"Sr": 17.8, "Pt": 12.0, "Sb": 9.3, "O": 15.1}}, "structure": {"cell": {"a": 5.263, "c": 5.395}, "sites": [["Sr", "1a", 0, 0, 0], ["Pt", "1d", "1/3", "2/3", 0.5], ["Sb", "1f", "2/3", "1/3", 0.5], ["O", "6l", 0.0024, 0.3713, 0.2982]], "relaxed_in": "r²SCAN", "starting_structure": "a calculated one from the Alexandria database"}, "ground_state": {"method": "r²SCAN", "program": "our DFT code", "energy_above_hull_meV_per_atom": 51, "magnetic_order": "ferromagnetic"}, "notes_on_the_results": {"notes": ["The remaining notes are on the crystal's structure and ground state.", "The Pt ions lie on a symmetry axis and, by a rough count from the net moment, may have their d level partly filled. Uniform strains that split it led to no clearly lower state, but no run started from a Jahn–Teller distortion that alternates from ion to ion. So r²SCAN could have missed a gap that needs such a distortion, or an order of the orbitals or charges."]}, "run_times": {"this_property": ["Our DFT code, r²SCAN single point with Bader charges (9 atoms, 1,440 k-points, spin-polarised): 43 s on 16 vCPUs (AMD EPYC)."]}}